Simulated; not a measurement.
{"formula": "LiHgZn2F8", "space_group": "Cmmm", "property": "electric field gradients and quadrupole couplings", "method": {"name": "r²SCAN", "program": "dft", "known_error": "These runs use the DFT code's usual PAW data, as the ground state did."}, "notes": ["The gradients are for atoms at rest. Vzz is the tensor's principal value of largest size. A coupling is the size of eQVzz/h, for the isotope's tabulated quadrupole moment Q (Stone, IAEA, INDC(NDS)-0833, 2021). A site's number counts its element's sites in the structure's order.", "Spin–orbit coupling is left out, which can move the gradients at and beside Hg. In our tests it moved some heavy elements' by next to nothing, and Bi's in Bi₂Se₃ by over half.", "We haven't compared a gradient at Hg with measurement, so the known error doesn't cover it.", "The gradients are those of the magnetic state, whose order, uneven filling of the orbitals or slight distortion can give a site a gradient or an asymmetry that the structure's symmetry forbids. Where it makes a site's atoms differ, the largest is given. An NQR line leaves out the hyperfine field of that order, which would split it.", "The remaining notes are on the crystal's structure and ground state.", "r²SCAN can choose the wrong magnetic order, or give one to a crystal that really has none."], "caution": "Some of these results are doubtful; see the notes after them.", "values": {"sites": {"Li": {"Vzz_1e21_V_per_m2": -0.041, "asymmetry": 0.35, "isotope": "7Li", "quadrupole_coupling_size_MHz": 0.04, "highest_NQR_line_MHz": 0.02}, "Hg": {"Vzz_1e21_V_per_m2": 15.7, "asymmetry": 0.95, "Vzz_axis": "along a", "isotope": "201Hg", "quadrupole_coupling_size_MHz": 147, "highest_NQR_line_MHz": 84.0}, "Zn": {"Vzz_1e21_V_per_m2": 4.59, "asymmetry": 0.79, "isotope": "67Zn", "quadrupole_coupling_size_MHz": 13.5, "highest_NQR_line_MHz": 3.71}, "F1": {"Vzz_1e21_V_per_m2": -7.91, "asymmetry": 0.27}, "F2": {"Vzz_1e21_V_per_m2": -7.36, "asymmetry": 0.12}, "F3": {"Vzz_1e21_V_per_m2": 16.6, "asymmetry": 0.41}}}, "structure": {"cell": {"a": 6.804, "b": 7.123, "c": 6.179}, "sites": [["Li", "2a", 0, 0, 0], ["Hg", "2d", 0, 0, 0.5], ["Zn", "4l", 0, 0.5, 0.2387], ["F", "4i", 0, 0.3116, 0], ["F", "4j", 0, 0.327, 0.5], ["F", "8o", 0.1995, 0, 0.2383]], "relaxed_in": "r²SCAN", "starting_structure": "a calculated one from the Alexandria database"}, "ground_state": {"method": "r²SCAN", "program": "dft", "energy_above_hull_meV_per_atom": 34, "magnetic_order": "antiferromagnetic"}, "notes_on_the_results": {"notes": ["Where the asymmetry is near 1, Vzz's sign and axis say little.", "The remaining notes are on the crystal's structure and ground state.", "In r²SCAN, a gap as narrow as this crystal's is often half the real one, or less."]}, "run_times": {"this_property": ["r²SCAN single point with electric field gradients (24 atoms, 384 k-points, spin-polarised): 31 s on 16 vCPUs (Intel Xeon)."]}}